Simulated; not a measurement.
{"fragment": "Al(CH3)3Cl", "formula": "AlC3H9Cl", "face": "Mo(110)", "about": "Part of a network of reactions for the thermal atomic layer deposition of Mo on itself. The slab was cut from the crystal at rev-vdW-DF2's lattice (a = 3.149 Å), and is 6.7 Å thick, with its lowest 50% of atoms held. In rev-vdW-DF2's tests of this slab with Cl, CO and an adatom, a finer k-mesh than the energies' moved an energy of adsorption by up to 0.03 eV (1.5%), a wider cell (where the site was the same) by 0.02 eV (0.8%), and more held layers by 0.02 eV (0.9%), where the percentages are of those energies' mean size. ", "method": "Plane-wave PAW DFT. rev-vdW-DF2 made the structures and vibrations, from starts that learned potentials proposed, and r²SCAN+rVV10, optB88-vdW and RPBE are single points on those structures. optB88-vdW is close kin to rev-vdW-DF2, so their agreement shows little, and RPBE has no dispersion, so it binds large fragments too weakly. A star marks what is adsorbed. Each fragment is alone in its cell on a clean face, where a film that grows is crowded and rough. Energies are electronic, with no zero-point energy unless they say so. The slab is Mo64, with its lowest 32 atoms held, in a cell of 1.12 nm² by 25 Å, with a dipole correction. Its k-mesh is 2×2 shifted for structures and 3×3 for energies, which are extrapolated from a Gaussian smearing of 0.2 eV. Each energy had a search for lower electronic states. rev-vdW-DF2's also tested for a magnet, and the other methods have spin only where it found one. Free molecules and solids were relaxed in rev-vdW-DF2 too, in cells and meshes of their own, and each method has one cutoff for them and the slab. Atoms count as bonded within 1.22 times the sum of their covalent radii plus 0.1 Å, and hollows of different stacking aren't told apart. Wavenumbers are with the slab held still, so by the reduced mass the stretch of a bond to one of its atoms is too low, by up to about half where that atom is much the lighter.", "search": "The learned potential PET-MAD relaxed 112 starts, which were made by docking it at random sites. It then tried 96 changes to the lowest. Another learned potential relaxed 144 more starts. DFT relaxed 6 of the proposed structures.", "known_errors": ["Against 9 binding energies of H, O and small molecules on Ru, Rh and Ir, derived from measurements, the mean absolute error was 0.33 eV (29% of the mean size) in rev-vdW-DF2, 0.49 (43%) in r²SCAN+rVV10, 0.33 (29%) in optB88-vdW and 0.29 (25%) in RPBE. In rev-vdW-DF2, all of them were too strong. RPBE's error is mostly that of NH₃ and two alkanes, which it binds too weakly or not at all. In rev-vdW-DF2, 7 differences between them of over 0.2 eV (0.61 on average) were 25% off, and 100% had the right sign. So rev-vdW-DF2 missed our pass mark (0.2 eV and 25%, with differences under 50% off and 85% right in sign). Trends between faces are barely tested. No measured case had a halogen, a precursor or a large ligand, or was on Mo or a compound.", "In all 26 whole reactions that were checked against tabulated enthalpies (of metal halides, carbonyls and RuO₄), all four methods put the way from the gaseous precursor to the film too far uphill, by a mean 1.6 to 1.9 eV a molecule (47% to 57% of the mean size). Their spread doesn't show this error, and how it's shared among the steps is unknown.", "A random 75 early fragments were searched again, about three times as hard and from another seed. In rev-vdW-DF2 that found a state over 0.1 eV lower (3% of a mean formation energy) in 6 of them, by at most 0.8 eV. The larger ones among them had had about 50 to 65 starts on PET-MAD, where later ones have 112."], "first_starts_that_became_something_else_on_PET-MAD": {"Al(CH3)3* + Cl*": 41, "Al(CH3)2* + CH3* + Cl*": 20, "Al(CH3)2Cl* + CH3*": 20, "Al(CH3)* + 2 CH3* + Cl*": 4, "others": 3}, "formation_energy_eV": {"reaction": "Al(solid) + 3 CH4(g) + HCl(g) → Al(CH3)3Cl* + 2 H2(g)", "rev-vdW-DF2": -0.8, "r²SCAN+rVV10": -0.92, "optB88-vdW": -1.08, "RPBE": 0.61, "range": "1.69 eV, 198% of their mean size (0.28 eV without RPBE)", "signs": "differ, but only by RPBE's"}, "in_rev-vdW-DF2": {"bonded": "C to 1 Mo; Cl to 3 Mo", "bonds_to_the_slab_Å": {"C10–Mo(s)": [2.64], "Cl14–Mo(s)": [2.52, 2.62, 2.73]}, "own_bonds_Å": {"Al1–C2": 1.96, "Al1–C6": 1.96, "Al1–C10": 2.01, "Al1–Cl14": 2.66}, "bader_charge_e": -0.68, "bader_charges_e": {"Al1": 2.26, "C2": -0.72, "C6": -0.72, "C10": -0.72, "Cl14": -0.7}, "work_function_eV": {"clean": 4.84, "with_it": 4.59}, "d_band_centre_of_the_bonded_atoms_when_clean_eV": -0.21, "largest_move_of_a_slab_atom_Å": 0.1, "wavenumbers_cm-1": "11 46 57 76 83 92 95 116 134 145 156 177 211 218 242 505 573 576 599 614 665 682 720 799 994 1183 1186 1343 1355 1394 1399 1402 1407 2669 2767 2918 2923 2984 2990 3000 3004 3013", "poses_and_their_eV_above_it_on_the_structures_mesh": [["C to 1 Mo; Cl to 3 Mo", 0.0], ["C to 3 Mo; H to 1 Mo (×2); Cl to 1 Mo", 0.04]], "structure_Å": "Al1 0.00 0.00 4.00; C2 1.46 -0.86 4.99; H3 1.75 -0.25 5.87; H4 1.17 -1.85 5.38; H5 2.36 -0.99 4.38; C6 -1.90 -0.07 4.49; H7 -2.13 0.66 5.28; H8 -2.55 0.17 3.63; H9 -2.20 -1.06 4.87; C10 0.54 1.45 2.72; H11 1.33 0.95 2.09; H12 -0.39 1.71 2.17; H13 0.98 2.37 3.14; Cl14 -0.06 -1.77 2.01; Mo(s) 0.52 1.61 0.08; Mo(s) -0.35 -3.61 0.01; Mo(s) -1.39 -0.95 0.03; Mo(s) 1.47 -1.07 0.01"}, "doubts": ["Some of these results are doubtful; see the notes after them."], "notes_on_the_results": {"doubts": ["It has a pose 1.23 eV lower in rev-vdW-DF2 that counts as broken, though its Al–C distance is only 2.76 Å, so its energy depends on where a bond is taken to end.", "In DFT 4 of its 6 starts didn't stay whole, and the lowest of those became Al(CH3)* + 2 CH3* + Cl*, so this minimum may be a high and short-lived one, whose energy is no guide to how strongly the face binds it."]}, "run_times": ["a search for a fragment's poses with the learned potential PET-MAD (78 atoms): 819 s on 16 vCPUs (Intel Xeon).", "relaxations with a learned potential, and not DFT (78 atoms): 21 s on one shared H100.", "rev-vdW-DF2 relaxation of a slab, 7 runs (64 to 78 atoms): 29 to 501 s each on 16 vCPUs (AMD EPYC, Intel Xeon).", "rev-vdW-DF2 single point on a slab, with a search for lower electronic states, 4 runs (64 to 78 atoms): 20 to 1,064 s each on 16 vCPUs (AMD EPYC, Intel Xeon).", "r²SCAN+rVV10 single point on a slab, with a search for lower electronic states, 2 runs (64 to 78 atoms): 166 to 417 s each on 16 vCPUs (AMD EPYC, Intel Xeon).", "optB88-vdW single point on a slab, with a search for lower electronic states, 2 runs (64 to 78 atoms): 41 to 53 s each on 16 vCPUs (AMD EPYC).", "RPBE single point on a slab, with a search for lower electronic states, 2 runs (64 to 78 atoms): 45 to 61 s each on 16 vCPUs (AMD EPYC).", "rev-vdW-DF2 force constants of an adsorbate by finite differences in the DFT code, 3 runs (78 atoms): 355 to 1,120 s each on 16 vCPUs (AMD EPYC, Intel Xeon)."]}